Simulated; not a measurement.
{"formula": "Ni3Pt5", "space_group": "Cmmm", "property": "magnetic ground state among collinear orders", "method": {"name": "r²SCAN", "program": "dft", "known_error": "On metals of V to Ni other than oxides and halides in our tests, it told rightly whether a magnet has a net moment or is an antiferromagnet in 82 of 96, made strong magnets' net moments 14% too large on average, and gave moments to 13 of 22 that have no magnetic order. Its competing phases and elements may have used any of our builds. Put on one zero, their energies agreed within 0.13 meV per atom in nine of ten, but about one magnetic run in fifty ended in another state."}, "notes": ["The moments are spins alone, and a site's is that within a sphere whose radius is about 0.4 of its atom's shortest bond.", "A label such as Ni1 counts that element's sites, in the structure's order.", "The values with spin–orbit coupling rest on a further run, with no atom moved and the spins started along c. All the others leave it out.", "Moments that are too large can reverse the polarisation's sign, as they do in iron.", "In our tests r²SCAN made most magnetic metals' net moments too large, a few by over half. A weak moment can be several times too large, and even a large one may not be real."], "caution": "Some of these results are doubtful; see the notes after them.", "structure": {"cell": {"a": 7.456, "b": 7.703, "c": 3.83}, "sites": [["Ni", "2a", 0, 0, 0], ["Ni", "4j", 0, 0.2551, 0.5], ["Pt", "2b", 0.5, 0, 0], ["Pt", "4e", 0.25, 0.25, 0], ["Pt", "4h", 0.234, 0, 0.5]], "relaxed_in": "r²SCAN", "starting_structure": "a calculated one from the Alexandria database"}, "values": {"magnetic_order": "ferromagnetic", "kind_of_order_is_decided_in_this_method": true, "net_moment_μB_per_formula_unit": 4.61, "magnetisation_T": 0.49, "site_moments_μB": {"Ni1": 1.06, "Ni2": 0.99, "Pt1": 0.33, "Pt2": 0.37, "Pt3": 0.38}, "spin_polarisation_at_fermi_level_percent": -53, "with_spin_orbit": {"sizes_of_spin_moments_μB": {"Ni": 0.98, "Pt": 0.34}, "net_spin_moment_μB_per_formula_unit": 4.38}, "without_it_on_the_same_k_points": {"sizes_of_spin_moments_μB": {"Ni": 1.04, "Pt": 0.38}, "net_spin_moment_μB_per_formula_unit": 4.74}, "list_of_orders": [{"order": "parallel spins", "energy_meV_per_magnetic_atom": 0}, {"order": "spins opposed in half of the Ni2–Pt3 pairs at 2.74 Å, none of the Ni1–Ni2 pairs at 2.74 Å and half of the Ni2–Ni2 pairs at 3.73 Å (0.2 μB on Pt)", "energy_meV_per_magnetic_atom": 29}, {"order": "spins opposed in half of the Ni1–Ni2 pairs at 2.74 Å and all of the Ni2–Ni2 pairs at 3.73 Å (no moment on Pt)", "energy_meV_per_magnetic_atom": 38}]}, "ground_state": {"method": "r²SCAN", "program": "dft", "energy_above_hull_meV_per_atom": 29}, "notes_on_the_results": {"notes": ["By their coarse meshes of k-points, the list's energies can be several meV off.", "The polarisation is averaged over about 0.1 eV, and is negative since it favours the minority spin.", "Another structure of this formula, one from Alexandria in space group P4/mmm, lies 27 meV per atom below the crystal.", "This is the lowest state found from 15 collinear starts. The list's distances and energies, per Ni, are from rougher runs with fewer k-points, on the structure relaxed from parallel spins. With the two compared states relaxed and with the full k-points, the best other state lies 29 meV per Ni higher. The list leaves out further states, from +43 up."]}}